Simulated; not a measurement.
{"material": "Ge/Zn₀.₃₁₂₅Mg₀.₆₈₇₅S₀.₈₁₂₅Te₀.₁₈₇₅ on Ge(110)", "family": "junctions between semiconductors of different families", "design": {"substrate": "Ge", "face": "110", "first": "Ge", "second": "Zn0.3125Mg0.6875S0.8125Te0.1875"}, "junction": "Ge/Zn₀.₃₁₂₅Mg₀.₆₈₇₅S₀.₈₁₂₅Te₀.₁₈₇₅ on Ge(110)", "substrate": "Ge", "face": "110", "method": "VASP. Each layer is strained to the substrate's lattice and relaxed in r²SCAN+rVV10. Its band edges are HSE06's, plus the shift that spin–orbit coupling gives the valence edge in r²SCAN. A superlattice of the two, relaxed in r²SCAN, lines them up. An alloy's conduction edge is the centre of its lowest unfolded valley. Its valence edge comes from the centre of its cell's three top levels, split again by the standard three-band formula, with its parents' calculated splitting under this strain and the cell's own strength of spin–orbit coupling.", "check_against_measurements": {"summary": "Against 14 measured junctions between families, the barrier for holes missed by 0.38 eV on average and by up to 0.75. Ten have germanium or its tin alloy as one side, six of them from one laboratory, and all ten steps came out too large in size. Only two join a III–V to a II–VI, and both came out about 0.2 eV too small. The other two, with silicon and copper chloride, came out 0.6 eV too small, and silicon-rich layers were left out of these rules after that was seen. Ten were measured on (001), where the offset depends on the interface's make-up, and all were calculated on (110). Barriers for electrons missed by 0.34 on average, their changes were no better than predicting none, and the gaps weren't scored.", "properties": {"barrier for holes": {"bar": "missed, with values 0.38 eV off on average against a bar of 0.34, though its error in a change is 0.17 where predicting no change has 0.49", "least_change_taken_as_resolved": "0.65 eV"}}, "failed": {"barrier for electrons": "an error in a change of 0.34 eV, against a bar of 0.17 and 0.33 for predicting no change"}}, "limits": "The atoms are at rest and the interfaces abrupt. Each layer is taken as coherent and uniform, whether or not it could be grown so. This method's gaps are mostly too small, by up to about 0.3 eV in cubic III–V compounds, 0.5 in cubic II–VI ones and 0.9 in ZnO, so it can close a narrow gap that is really open. Real interfaces between families mix and dope each other, which is left out. Against the centre of the top levels in cells of 256 atoms, in r²SCAN without spin–orbit coupling, an alloy's valence edge was mostly within 0.04 eV, but up to 0.12 too low in alloys of very unlike anions, whose highest, partly localised level lay up to 0.18 above it. The small cell also mixes the valleys, so the conduction edge can lie 0.3 eV above the cell's lowest level, and is then uncertain by about 0.1.", "definition": "A barrier is the step in energy that a carrier meets in passing from the first layer into the second, as the mean of the superlattice's two interfaces. For electrons it is the second layer's conduction edge less the first's, and for holes the first layer's valence edge less the second's.", "barriers_eV": {"HSE06": {"electrons": 0.403, "holes": 1.869}, "HSE06 with spin–orbit coupling": {"electrons": 0.403, "holes": 1.829}}, "alignment_as_calculated": "of type I, with both carriers in the first layer, though its smaller barrier is near enough to zero for the method's error to change the type", "first_layer": {"material": "Ge", "cell": "four atoms", "unstrained_a_by_Vegards_law_A": 5.65, "mean_strain_in_plane_percent": 0.0, "strain_along_growth_axis_percent": -0.0, "mean_tensile_stress_in_plane_GPa": -0.1, "mean_bond_lengths_A": {"Ge–Ge": 2.447}, "band_gap_eV": {"HSE06": 0.812, "HSE06 with spin–orbit coupling": 0.716}, "HSE06_valleys_above_conduction_edge_eV": {"L": [-0.0, -0.0, 0.0, 0.0], "Γ": [0.09], "Δ": [0.24, 0.24, 0.24], "X": [0.44, 0.44, 0.44]}, "r2SCAN_splitting_of_top_two_valence_bands_eV": 0.0, "structure_before_relaxing": {"cell_A": [[3.995, 0.0, 0.0], [0.0, 5.65, 0.0], [0.0, 0.0, 3.995]], "symbols": ["Ge", "Ge", "Ge", "Ge"], "positions_A": [[0.0, 0.0, 0.999], [0.0, 1.412, 2.996], [1.998, 2.825, 2.996], [1.998, 4.238, 0.999]]}, "structure_after_relaxing": {"cell_A": [[3.995, 0.0, 0.0], [0.0, 5.65, 0.0], [0.0, 0.0, 3.995]], "symbols": ["Ge", "Ge", "Ge", "Ge"], "positions_A": [[0.0, 0.0, 0.999], [0.0, 1.412, 2.996], [1.998, 2.825, 2.996], [1.998, 4.238, 0.999]]}}, "second_layer": {"material": "Zn0.3125Mg0.6875S0.8125Te0.1875", "cell": "one special quasirandom structure of 32 atoms", "unstrained_a_by_Vegards_law_A": 5.706, "mean_strain_in_plane_percent": -0.98, "strain_along_growth_axis_percent": 0.96, "mean_tensile_stress_in_plane_GPa": -0.7, "mean_bond_lengths_A": {"Mg–S": 2.446, "Mg–Te": 2.713, "Zn–S": 2.369, "Zn–Te": 2.585}, "band_gap_eV": {"HSE06": 3.083, "HSE06 with spin–orbit coupling": 2.948}, "HSE06_valleys_above_conduction_edge_eV": {"Γ": [0.0], "X": [0.59, 0.59, 0.46], "Δ": [0.77, 0.77, 0.65], "L": [1.44, 1.44, 1.39, 1.26]}, "splitting_of_top_two_valence_bands_from_its_parents_under_this_strain_eV": 0.069, "small_cells_own_highest_level_above_the_valence_edge_eV": 0.501, "structure_before_relaxing": {"cell_A": [[7.99, 0.0, 0.0], [0.0, 11.3, 0.0], [0.0, 0.0, 8.117]], "symbols": ["Zn", "S", "Mg", "S", "Mg", "S", "Zn", "Te", "Mg", "S", "Mg", "S", "Mg", "S", "Mg", "Te", "Zn", "S", "Mg", "S", "Zn", "S", "Mg", "S", "Mg", "S", "Mg", "S", "Mg", "S", "Zn", "Te"], "positions_A": [[0.0, 0.0, 1.015], [0.0, 1.412, 3.044], [1.998, 2.825, 3.044], [1.998, 4.238, 1.015], [0.0, 0.0, 5.073], [0.0, 1.412, 7.103], [1.998, 2.825, 7.103], [1.998, 4.238, 5.073], [0.0, 5.65, 1.015], [0.0, 7.062, 3.044], [1.998, 8.475, 3.044], [1.998, 9.888, 1.015], [0.0, 5.65, 5.073], [0.0, 7.062, 7.103], [1.998, 8.475, 7.103], [1.998, 9.888, 5.073], [3.995, 0.0, 1.015], [3.995, 1.412, 3.044], [5.993, 2.825, 3.044], [5.993, 4.238, 1.015], [3.995, 0.0, 5.073], [3.995, 1.412, 7.103], [5.993, 2.825, 7.103], [5.993, 4.238, 5.073], [3.995, 5.65, 1.015], [3.995, 7.062, 3.044], [5.993, 8.475, 3.044], [5.993, 9.888, 1.015], [3.995, 5.65, 5.073], [3.995, 7.062, 7.103], [5.993, 8.475, 7.103], [5.993, 9.888, 5.073]]}, "structure_after_relaxing": {"cell_A": [[7.99, 0.0, 0.0], [0.0, 11.3, 0.0], [0.0, 0.0, 8.147]], "symbols": ["Zn", "S", "Mg", "S", "Mg", "S", "Zn", "Te", "Mg", "S", "Mg", "S", "Mg", "S", "Mg", "Te", "Zn", "S", "Mg", "S", "Zn", "S", "Mg", "S", "Mg", "S", "Mg", "S", "Mg", "S", "Zn", "Te"], "positions_A": [[-0.022, -0.028, 0.979], [-0.067, 1.38, 2.881], [2.002, 2.629, 2.828], [2.01, 4.172, 0.961], [0.031, 0.402, 5.105], [0.021, 1.462, 7.298], [2.019, 2.693, 7.301], [1.996, 4.129, 5.129], [-0.004, 5.563, 1.016], [-0.018, 7.014, 2.979], [1.999, 8.396, 2.877], [1.995, 10.002, 1.026], [-0.156, 5.801, 5.123], [-0.083, 7.078, 7.236], [1.996, 8.403, 7.33], [2.022, 9.917, 5.1], [4.014, -0.015, 0.992], [4.04, 1.311, 2.981], [5.961, 2.828, 3.026], [5.982, 4.202, 1.026], [4.014, 0.226, 5.118], [3.969, 1.386, 7.211], [5.967, 2.838, 7.169], [5.99, 4.195, 5.098], [3.999, 5.569, 1.015], [4.015, 7.015, 2.976], [5.992, 8.441, 2.829], [5.989, 9.966, 0.94], [4.147, 5.805, 5.119], [4.07, 7.075, 7.235], [5.982, 8.451, 7.302], [6.01, 9.894, 5.145]]}}, "superlattice_before_relaxing": {"cell_A": [[7.99, 0.0, 0.0], [0.0, 11.3, 0.0], [0.0, 0.0, 32.275]], "symbols": ["Ge", "Ge", "Ge", "Ge", "Ge", "Ge", "Ge", "Ge", "Ge", "Ge", "Ge", "Ge", "Ge", "Ge", "Ge", "Ge", "Ge", "Ge", "Ge", "Ge", "Ge", "Ge", "Ge", "Ge", "Ge", "Ge", "Ge", "Ge", "Ge", "Ge", "Ge", "Ge", "Ge", "Ge", "Ge", "Ge", "Ge", "Ge", "Ge", "Ge", "Ge", "Ge", "Ge", "Ge", "Ge", "Ge", "Ge", "Ge", "Ge", "Ge", "Ge", "Ge", "Ge", "Ge", "Ge", "Ge", "Ge", "Ge", "Ge", "Ge", "Ge", "Ge", "Ge", "Ge", "Zn", "S", "Mg", "S", "Mg", "S", "Zn", "Te", "Mg", "S", "Mg", "S", "Mg", "S", "Mg", "Te", "Zn", "S", "Mg", "S", "Zn", "S", "Mg", "S", "Mg", "S", "Mg", "S", "Mg", "S", "Zn", "Te", "Zn", "S", "Mg", "S", "Mg", "S", "Zn", "Te", "Mg", "S", "Mg", "S", "Mg", "S", "Mg", "Te", "Zn", "S", "Mg", "S", "Zn", "S", "Mg", "S", "Mg", "S", "Mg", "S", "Mg", "S", "Zn", "Te"], "positions_A": [[7.99, 0.0, 0.999], [7.99, 1.412, 2.996], [1.998, 2.825, 2.996], [1.998, 4.238, 0.999], [7.99, 0.0, 4.994], [7.99, 1.412, 6.992], [1.998, 2.825, 6.992], [1.998, 4.238, 4.994], [7.99, 0.0, 8.989], [7.99, 1.412, 10.987], [1.998, 2.825, 10.987], [1.998, 4.238, 8.989], [7.99, 0.0, 12.984], [7.99, 1.412, 14.982], [1.998, 2.825, 14.982], [1.998, 4.238, 12.984], [7.99, 5.65, 0.999], [7.99, 7.062, 2.996], [1.998, 8.475, 2.996], [1.998, 9.888, 0.999], [7.99, 5.65, 4.994], [7.99, 7.062, 6.992], [1.998, 8.475, 6.992], [1.998, 9.888, 4.994], [7.99, 5.65, 8.989], [7.99, 7.062, 10.987], [1.998, 8.475, 10.987], [1.998, 9.888, 8.989], [7.99, 5.65, 12.984], [7.99, 7.062, 14.982], [1.998, 8.475, 14.982], [1.998, 9.888, 12.984], [3.995, 0.0, 0.999], [3.995, 1.412, 2.996], [5.993, 2.825, 2.996], [5.993, 4.238, 0.999], [3.995, 0.0, 4.994], [3.995, 1.412, 6.992], [5.993, 2.825, 6.992], [5.993, 4.238, 4.994], [3.995, 0.0, 8.989], [3.995, 1.412, 10.987], [5.993, 2.825, 10.987], [5.993, 4.238, 8.989], [3.995, 0.0, 12.984], [3.995, 1.412, 14.982], [5.993, 2.825, 14.982], [5.993, 4.238, 12.984], [3.995, 5.65, 0.999], [3.995, 7.062, 2.996], [5.993, 8.475, 2.996], [5.993, 9.888, 0.999], [3.995, 5.65, 4.994], [3.995, 7.062, 6.992], [5.993, 8.475, 6.992], [5.993, 9.888, 4.994], [3.995, 5.65, 8.989], [3.995, 7.062, 10.987], [5.993, 8.475, 10.987], [5.993, 9.888, 8.989], [3.995, 5.65, 12.984], [3.995, 7.062, 14.982], [5.993, 8.475, 14.982], [5.993, 9.888, 12.984], [7.968, 11.272, 16.959], [7.923, 1.38, 18.862], [2.002, 2.629, 18.809], [2.01, 4.172, 16.942], [0.031, 0.402, 21.086], [0.021, 1.462, 23.279], [2.019, 2.693, 23.282], [1.996, 4.129, 21.11], [7.987, 5.563, 16.996], [7.973, 7.014, 18.959], [1.999, 8.396, 18.857], [1.995, 10.002, 17.007], [7.834, 5.801, 21.104], [7.907, 7.078, 23.217], [1.996, 8.403, 23.311], [2.022, 9.917, 21.081], [4.014, 11.285, 16.973], [4.04, 1.311, 18.962], [5.961, 2.828, 19.007], [5.982, 4.202, 17.007], [4.014, 0.226, 21.099], [3.969, 1.386, 23.191], [5.967, 2.838, 23.149], [5.99, 4.195, 21.079], [3.999, 5.569, 16.995], [4.015, 7.015, 18.956], [5.992, 8.441, 18.81], [5.989, 9.966, 16.921], [4.147, 5.805, 21.1], [4.07, 7.075, 23.216], [5.982, 8.451, 23.283], [6.01, 9.894, 21.125], [7.968, 11.272, 25.106], [7.923, 1.38, 27.009], [2.002, 2.629, 26.956], [2.01, 4.172, 25.089], [0.031, 0.402, 29.233], [0.021, 1.462, 31.426], [2.019, 2.693, 31.429], [1.996, 4.129, 29.257], [7.987, 5.563, 25.143], [7.973, 7.014, 27.107], [1.999, 8.396, 27.004], [1.995, 10.002, 25.154], [7.834, 5.801, 29.251], [7.907, 7.078, 31.364], [1.996, 8.403, 31.458], [2.022, 9.917, 29.228], [4.014, 11.285, 25.12], [4.04, 1.311, 27.109], [5.961, 2.828, 27.154], [5.982, 4.202, 25.154], [4.014, 0.226, 29.246], [3.969, 1.386, 31.338], [5.967, 2.838, 31.296], [5.99, 4.195, 29.226], [3.999, 5.569, 25.143], [4.015, 7.015, 27.103], [5.992, 8.441, 26.957], [5.989, 9.966, 25.068], [4.147, 5.805, 29.247], [4.07, 7.075, 31.363], [5.982, 8.451, 31.43], [6.01, 9.894, 29.272]]}, "superlattice_after_relaxing": {"cell_A": [[7.99, 0.0, 0.0], [0.0, 11.3, 0.0], [0.0, 0.0, 32.275]], "symbols": ["Ge", "Ge", "Ge", "Ge", "Ge", "Ge", "Ge", "Ge", "Ge", "Ge", "Ge", "Ge", "Ge", "Ge", "Ge", "Ge", "Ge", "Ge", "Ge", "Ge", "Ge", "Ge", "Ge", "Ge", "Ge", "Ge", "Ge", "Ge", "Ge", "Ge", "Ge", "Ge", "Ge", "Ge", "Ge", "Ge", "Ge", "Ge", "Ge", "Ge", "Ge", "Ge", "Ge", "Ge", "Ge", "Ge", "Ge", "Ge", "Ge", "Ge", "Ge", "Ge", "Ge", "Ge", "Ge", "Ge", "Ge", "Ge", "Ge", "Ge", "Ge", "Ge", "Ge", "Ge", "Zn", "S", "Mg", "S", "Mg", "S", "Zn", "Te", "Mg", "S", "Mg", "S", "Mg", "S", "Mg", "Te", "Zn", "S", "Mg", "S", "Zn", "S", "Mg", "S", "Mg", "S", "Mg", "S", "Mg", "S", "Zn", "Te", "Zn", "S", "Mg", "S", "Mg", "S", "Zn", "Te", "Mg", "S", "Mg", "S", "Mg", "S", "Mg", "Te", "Zn", "S", "Mg", "S", "Zn", "S", "Mg", "S", "Mg", "S", "Mg", "S", "Mg", "S", "Zn", "Te"], "positions_A": [[7.985, 0.076, 1.09], [7.975, 1.633, 2.997], [1.988, 3.044, 3.038], [2.007, 4.315, 0.959], [7.98, 0.21, 5.0], [7.978, 1.627, 6.998], [1.989, 3.034, 7.031], [1.988, 4.443, 5.036], [7.981, 0.217, 9.0], [7.982, 1.645, 10.988], [1.993, 3.051, 11.028], [1.991, 4.453, 9.022], [7.985, 0.234, 12.972], [7.996, 1.457, 15.078], [2.0, 2.864, 14.892], [1.996, 4.477, 13.03], [7.968, 5.692, 1.106], [7.996, 7.295, 2.985], [1.987, 8.739, 3.041], [1.983, 9.968, 0.936], [7.982, 5.861, 4.987], [7.981, 7.275, 6.995], [1.988, 8.689, 7.041], [1.986, 10.1, 5.055], [7.983, 5.863, 8.995], [7.985, 7.261, 11.001], [1.993, 8.677, 11.027], [1.989, 10.102, 9.036], [7.989, 5.901, 13.036], [7.997, 7.194, 15.116], [1.996, 8.61, 14.905], [1.993, 10.132, 12.997], [3.978, 0.073, 1.043], [3.989, 1.63, 2.969], [5.981, 3.047, 3.033], [5.978, 4.297, 0.948], [3.986, 0.205, 4.982], [3.989, 1.623, 6.989], [5.982, 3.042, 7.032], [5.981, 4.449, 5.031], [3.989, 0.217, 9.0], [3.991, 1.64, 10.998], [5.985, 3.056, 11.039], [5.983, 4.457, 9.03], [3.996, 0.228, 12.989], [3.992, 1.456, 15.101], [5.993, 2.858, 14.923], [5.99, 4.475, 13.053], [4.012, 5.712, 1.127], [3.975, 7.31, 3.0], [5.988, 8.705, 3.04], [5.984, 9.971, 0.956], [3.982, 5.863, 4.991], [3.985, 7.276, 6.997], [5.983, 8.688, 7.032], [5.986, 10.096, 5.039], [3.986, 5.865, 8.995], [3.99, 7.263, 11.0], [5.988, 8.676, 11.021], [5.985, 10.099, 9.029], [3.993, 5.902, 13.032], [3.989, 7.202, 15.107], [5.995, 8.59, 14.898], [5.993, 10.123, 12.996], [7.981, 11.221, 16.943], [7.947, 1.205, 18.938], [2.028, 2.425, 18.808], [2.007, 4.034, 16.953], [0.052, 0.16, 21.122], [0.031, 1.26, 23.277], [2.026, 2.497, 23.251], [2.004, 3.948, 21.088], [7.987, 5.449, 17.043], [7.972, 6.825, 19.033], [2.011, 8.157, 18.741], [2.003, 9.845, 16.936], [7.839, 5.6, 21.144], [7.916, 6.886, 23.222], [1.998, 8.21, 23.237], [2.037, 9.686, 20.981], [4.017, 11.233, 16.99], [4.055, 1.134, 19.048], [5.98, 2.619, 19.026], [5.99, 4.032, 16.997], [4.015, 0.011, 21.135], [3.971, 1.183, 23.192], [5.975, 2.617, 23.114], [5.997, 4.003, 21.072], [4.006, 5.457, 17.024], [4.032, 6.814, 19.022], [5.997, 8.225, 18.769], [5.996, 9.844, 16.919], [4.158, 5.604, 21.14], [4.072, 6.892, 23.218], [5.992, 8.257, 23.252], [6.014, 9.687, 21.09], [7.974, 11.065, 25.102], [7.952, 1.167, 27.003], [2.021, 2.432, 26.896], [2.02, 3.986, 25.048], [0.051, 0.169, 29.226], [0.041, 1.381, 31.37], [2.03, 2.704, 31.455], [1.994, 3.951, 29.162], [7.985, 5.351, 25.12], [7.975, 6.814, 27.073], [2.001, 8.189, 26.93], [1.997, 9.789, 25.09], [7.826, 5.58, 29.195], [7.872, 6.887, 31.322], [1.993, 8.144, 31.403], [2.027, 9.677, 29.17], [4.015, 11.063, 25.1], [4.042, 1.102, 27.07], [5.976, 2.594, 27.07], [5.984, 3.996, 25.1], [4.009, -0.003, 29.188], [3.94, 1.286, 31.238], [5.954, 2.725, 31.179], [5.989, 3.999, 29.086], [4.014, 5.379, 25.123], [4.018, 6.821, 27.08], [5.997, 8.225, 26.918], [5.997, 9.761, 25.043], [4.153, 5.583, 29.2], [4.103, 6.886, 31.334], [5.983, 8.355, 31.473], [6.016, 9.687, 29.221]]}, "run_times": ["r²SCAN+rVV10 relaxation of a strained layer in VASP, 2 runs (4 to 32 atoms): 65 to 2,220 s each on 16 vCPUs (AMD EPYC, Intel Xeon).", "r²SCAN and HSE06 levels of a strained layer in VASP, 2 runs (4 to 32 atoms): 246 to 1,622 s each on 16 vCPUs (AMD EPYC, Intel Xeon).", "r²SCAN levels of a strained layer, without and with spin–orbit coupling, in VASP, 2 runs (4 to 32 atoms): 62 to 796 s each on 16 vCPUs (AMD EPYC, Intel Xeon).", "r²SCAN relaxation of the superlattice in VASP (128 atoms): 4,645 s on 60 vCPUs (AMD EPYC)."]}